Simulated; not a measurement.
{"title": "Ge dissolved in hexagonal MoC", "series": ["Ge in conducting carbides, between the sites", "Ge in conducting carbides, on a metal's site", "Ge in conducting carbides, on a non-metal's site", "Guests in hexagonal MoC, between the sites", "Guests in hexagonal MoC, on the C site", "Guests in hexagonal MoC, on the Mo site"], "method": "Plane-wave PAW DFT in our DFT code, in a neutral periodic cell of the ideal crystal, of fixed size, at 0 K, with no zero-point energy or spin–orbit coupling. The learned potential PET-OMat-S 1.0 proposed starting structures, and gives none of the values. r²SCAN relaxed them with quicker settings: a 2×2×2 k-mesh, a smearing of 0.2 eV, coarser grids, larger cores for a host's late metals, and plane waves that fade out around 390 eV. r²SCAN's energies are single points at those structures, on a 6×6×6 mesh (interpolated from a coarser one) with that cutoff at 450 eV and a search for lower electronic and magnetic states, and are extrapolated from a smearing of 0.1 eV to none. PBEsol, RPBE and optB86b-vdW gave single points on the coarse mesh, with spin only where r²SCAN has moments and with those structures stretched to each one's own lattice, and take r²SCAN's correction for the mesh.", "definitions": "A solution energy is that of putting one guest atom in the crystal, and is positive where that costs energy. The guest comes from diamond-cubic Ge. A removed host atom goes to a reservoir at either of two limits. Each is where the host meets that pure element (body-centred cubic Mo; diamond) or, if that comes first, where the other element's vacancies cost nothing. Each method has its own limits, which are named as in r²SCAN. These are outer bounds, which ignore antisites, the host's other compounds and any that the guest would form. A relaxation volume is by how much the defect would swell the crystal at a fixed shape (which the bulk modulus also assumes), from the cell's pressure. The strain energy is roughly what that swelling would take off the solution energy, and hasn't been taken off. A route's highest saddle includes the making of any vacancy, and so is its activation energy in equilibrium, along its easiest direction. Routes and sites that aren't listed aren't compared, and may be lower.", "known_errors": "These solution energies haven't been checked against measurements. Interstitials' barriers in compounds haven't been checked against measurements. In compounds, activation energies were on average 51% off the measured ones, and 9 of 10 were too high. That misses our mark for the values. In tests, a final mesh 1.6 times as dense moved 9 solution energies by 0.03 eV on average (0.9% of their size, and 0.06 eV at most). Cells of twice the size moved 15 solution energies by 0.05 eV on average (1.4% of their size, and 0.19 eV at most). VASP in our DFT code's place moved 9 solution energies by 0.01 eV on average (0.3% of their size, and 0.03 eV at most).", "doubts": ["Some of these results are doubtful; see the notes after them."], "host": {"name": "hexagonal MoC", "structure": "WC type", "space_group": "P-6m2 (187)", "r²SCAN lattice constants, Å": [2.912, 2.912, 2.817], "r²SCAN bulk modulus, GPa": 365, "supercell": "128 sites, at least 11.27 Å from their images", "formation energy, eV per atom": {"r²SCAN": -0.21, "PBEsol": -0.23, "RPBE": -0.18, "optB86b-vdW": -0.23}, "r²SCAN mean Bader charges, e": {"Mo": 1.34, "C": -1.34}, "r²SCAN chemical potentials, in eV from the pure elements'": {"Mo-rich": {"Mo": 0.0, "C": -0.43}, "C-rich": {"Mo": -0.43, "C": 0.0}}}, "sites": {"on the Mo site": {"solution energy, eV": {"against pure Mo": {"r²SCAN": 5.27, "PBEsol": 4.95, "RPBE": 4.95, "optB86b-vdW": 5.03}, "Mo-rich": {"r²SCAN": 5.27, "PBEsol": 4.95, "RPBE": 4.95, "optB86b-vdW": 5.03}, "C-rich": {"r²SCAN": 4.84, "PBEsol": 4.5, "RPBE": 4.58, "optB86b-vdW": 4.58}}, "agreement": "r²SCAN, PBEsol, RPBE and optB86b-vdW put its value against pure Mo from 4.95 to 5.27 eV, a spread of 6% of r²SCAN's value.", "in r²SCAN": {"guest's nearest atoms' distances, Å": {"C": [2.28, 2.28, 2.28, 2.28, 2.31, 2.31], "Mo": [2.79, 2.79, 2.9, 2.9, 2.92, 2.92, 2.94, 2.94]}, "guest's Bader charge, e": 0.96, "guest's Bader volume, Å³": 11.1, "guest's moment, μB": 0.0, "relaxation volume, Å³": 1.0, "those distances in the perfect crystal, Å": {"C": [2.19, 2.19, 2.19, 2.19, 2.19, 2.19], "Mo": [2.82, 2.82]}, "guest's distance from the site, Å": 0.02, "largest move of a host atom, Å": 0.1, "strain energy of the fixed cell, eV": 0.0, "atoms around the guest (x y z from it, Å)": "C 1.52 -0.85 1.47; C 1.52 -0.86 -1.47; C -1.52 -0.86 1.47; C -1.52 -0.86 -1.47; C 0.00 1.78 1.46; C 0.00 1.78 -1.47; Mo 0.00 0.03 2.79; Mo 0.00 0.03 -2.79; Mo 1.46 -2.51 0.00; Mo -1.46 -2.51 0.00; Mo 2.92 0.02 0.00; Mo -2.92 0.02 0.00; Mo 1.46 2.55 0.00; Mo -1.46 2.55 0.00"}}, "on the C site": {"solution energy, eV": {"against pure C": {"r²SCAN": 3.94, "PBEsol": 3.77, "RPBE": 3.85, "optB86b-vdW": 3.81}, "Mo-rich": {"r²SCAN": 3.51, "PBEsol": 3.32, "RPBE": 3.48, "optB86b-vdW": 3.36}, "C-rich": {"r²SCAN": 3.94, "PBEsol": 3.77, "RPBE": 3.85, "optB86b-vdW": 3.81}}, "agreement": "r²SCAN, PBEsol, RPBE and optB86b-vdW put its value against pure C from 3.77 to 3.94 eV, a spread of 4% of r²SCAN's value.", "in r²SCAN": {"guest's nearest atoms' distances, Å": {"Mo": [2.34, 2.34, 2.34, 2.34, 2.34, 2.34], "C": [2.83, 2.83, 2.93, 2.93, 2.93, 2.93, 2.93, 2.93]}, "guest's Bader charge, e": -0.31, "guest's Bader volume, Å³": 12.3, "guest's moment, μB": 0.0, "relaxation volume, Å³": 11.7, "those distances in the perfect crystal, Å": {"Mo": [2.19, 2.19, 2.19, 2.19, 2.19, 2.19], "C": [2.82, 2.82]}, "guest's distance from the site, Å": 0.0, "largest move of a host atom, Å": 0.15, "strain energy of the fixed cell, eV": 0.12, "atoms around the guest (x y z from it, Å)": "Mo 1.56 0.90 1.49; Mo -1.56 0.90 -1.49; Mo 1.56 0.90 -1.49; Mo -1.56 0.90 1.49; Mo 0.00 -1.81 -1.49; Mo 0.00 -1.81 1.49; C 0.00 0.00 2.83; C 0.00 0.00 -2.83; C 2.93 0.02 0.00; C 1.45 -2.55 0.00; C 1.48 2.53 0.00; C -1.48 2.53 0.00; C -2.93 0.02 0.00; C -1.45 -2.55 0.00"}}, "added, as an interstitial": {"solution energy, eV": {"r²SCAN": 7.19, "PBEsol": 6.73, "RPBE": 7.0, "optB86b-vdW": 6.96}, "agreement": "r²SCAN, PBEsol, RPBE and optB86b-vdW put it from 6.73 to 7.19 eV, a spread of 6% of r²SCAN's value.", "in r²SCAN": {"form": "The guest is on a site of C, 0.16 Å from its centre. An atom of C (2.0 Å from the guest) lies off the sites, 1.57 Å from an atom of C.", "guest's nearest atoms' distances, Å": {"C": [2.01], "Mo": [2.27, 2.28, 2.39, 2.39, 2.4, 2.4]}, "guest's Bader charge, e": -0.04, "guest's Bader volume, Å³": 11.1, "guest's moment, μB": 0.0, "relaxation volume, Å³": 16.0, "atoms around the guest (x y z from it, Å)": "C 1.74 -1.00 0.00; Mo -1.46 0.85 1.52; Mo -1.46 0.85 -1.52; Mo 0.12 -1.86 -1.50; Mo 0.12 -1.86 1.50; Mo 1.67 0.83 -1.50; Mo 1.67 0.83 1.50; C -2.82 -0.05 0.00; C -1.36 2.47 0.00; C 0.13 -0.07 2.84; C 0.13 -0.07 -2.84; C -1.31 -2.62 0.00; C 1.61 2.45 0.00; C 3.04 -0.13 0.00; C 1.63 -2.57 0.00", "strain energy of the fixed cell, eV": 0.22}}}, "compared": {"Mo-rich": {"lowest of these sites": {"r²SCAN": "C site", "PBEsol": "C site", "RPBE": "C site", "optB86b-vdW": "C site"}, "each route's highest saddle over the guest on its lowest site, eV": {"as an interstitial": {"r²SCAN": 5.32, "PBEsol": 5.14, "RPBE": 5.08, "optB86b-vdW": 5.24}, "by Mo vacancies": {"r²SCAN": 9.73, "PBEsol": 10.28, "RPBE": 9.12, "optB86b-vdW": 10.02}, "by C vacancies": {"r²SCAN": 4.33, "PBEsol": 4.17, "RPBE": 3.88, "optB86b-vdW": 4.17}}, "lowest of these routes": {"r²SCAN": "by C vacancies", "PBEsol": "by C vacancies", "RPBE": "by C vacancies", "optB86b-vdW": "by C vacancies"}}, "C-rich": {"lowest of these sites": {"r²SCAN": "C site", "PBEsol": "C site", "RPBE": "C site", "optB86b-vdW": "C site"}, "each route's highest saddle over the guest on its lowest site, eV": {"as an interstitial": {"r²SCAN": 4.89, "PBEsol": 4.69, "RPBE": 4.71, "optB86b-vdW": 4.79}, "by Mo vacancies": {"r²SCAN": 8.45, "PBEsol": 8.93, "RPBE": 8.02, "optB86b-vdW": 8.67}, "by C vacancies": {"r²SCAN": 4.76, "PBEsol": 4.62, "RPBE": 4.25, "optB86b-vdW": 4.62}}, "lowest of these routes": {"r²SCAN": "by C vacancies", "PBEsol": "by C vacancies", "RPBE": "by C vacancies", "optB86b-vdW": "by C vacancies"}}}, "notes_on_the_results": {"doubts": ["The route by Mo vacancies has doubts, which its own record lists."]}, "run_times": ["r²SCAN relaxation of the perfect supercell, in our DFT code (128 atoms): 54 s on 16 vCPUs (AMD EPYC).", "r²SCAN single points at the full cutoff, on the fine mesh with a search for lower electronic states, and on the coarse mesh, in our DFT code (128 atoms): 450 s on 16 vCPUs (AMD EPYC).", "single points in PBEsol, RPBE, optB86b-vdW, in our DFT code (128 atoms): 96 s on 8 vCPUs (AMD EPYC).", "relaxations of a reference crystal or molecule in each functional, in our DFT code, 8 runs (1 to 8 atoms): 5 to 20 s each on 8 vCPUs (AMD EPYC).", "a search for single sites' forms with the learned potential PET-OMat-S 1.0, which only proposes structures, 2 runs (128 atoms): 50 to 57 s each on 4 vCPUs (Intel Xeon).", "r²SCAN relaxations of one site, in our DFT code, 2 runs (128 atoms): 85 to 97 s each on 8 vCPUs (AMD EPYC 9755).", "r²SCAN single points at the full cutoff, on the fine mesh with a search for lower electronic states, and on the coarse mesh, in our DFT code, 8 runs (128 to 129 atoms): 28 to 39 s each on one H100.", "single points in PBEsol, RPBE, optB86b-vdW, in our DFT code, 3 runs (128 to 129 atoms): 10 to 31 s each on one H100.", "a search for forms and paths with the learned potential PET-OMat-S 1.0, which only proposes structures (129 atoms): 1,415 s on 8 vCPUs (Intel Xeon).", "a stretch of the search for the lowest path, which is many r²SCAN relaxations and elastic bands, in our DFT code (129 atoms): 468 s on one H100."]}